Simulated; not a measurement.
{"formula": "AgMnTe2", "space_group": "Ibam", "property": "band gap", "method": {"name": "HSE06, without phonons or spin–orbit coupling", "program": "dft", "known_error": "In our tests HSE06 and r²SCAN disagreed on which magnets are half-metals, as on Co₂MnSi and Co₂FeSi, and we have no test of one spin's gap against measurement."}, "notes": ["HSE06 exaggerates a metal's splitting of the spins, and can make a half-metal of one that really has no such gap, or no moments.", "The calculation keeps the crystal's symmetry, so it could miss a gap that needs orbitals or charges to order, or atoms to pair.", "The remaining notes are on the crystal's structure and ground state.", "r²SCAN+rVV10 can give a metal moments that are too large, or that the real one lacks, and can choose the wrong order."], "structure": {"cell": {"a": 6.003, "b": 11.981, "c": 6.111}, "sites": [["Ag", "4a", 0, 0, 0.25], ["Mn", "4b", 0.5, 0, 0.25], ["Te", "8j", 0.2244, 0.355, 0]], "relaxed_in": "r²SCAN+rVV10", "starting_structure": "a calculated one from the Alexandria database"}, "values": {"band_gap_eV": 0.0, "gap_of_one_spin_eV": 2.07}, "ground_state": {"method": "r²SCAN+rVV10", "program": "dft", "energy_above_hull_meV_per_atom": 75, "band_gap_eV": 0.0, "band_gap_with_spin_orbit_eV": 0.0, "magnetic_order": "ferromagnetic"}, "notes_on_the_results": {"notes": ["It is a half-metal in HSE06: the minority spin has a gap of 2.07 eV, with the Fermi level about 0.5 eV above the gap's lower edge.", "In r²SCAN+rVV10 it is a half-metal too."]}, "run_times": {"this_property": ["HSE06 single point with band energies, 2 runs (8 atoms, 75 k-points, bands at 13 k-points, spin-polarised): 43 to 58 s each on 16 vCPUs (AMD EPYC).", "PBEsol+U single point, 2 runs (8 atoms, 16 k-points, spin-polarised): 6 to 8 s each on 4 vCPUs.", "PBEsol+U search for the lowest filling of the orbitals (8 atoms, 16 k-points, spin-polarised, light settings): 11 s on 4 vCPUs (Intel Xeon).", "Together these used 29 vCPU-minutes."]}}